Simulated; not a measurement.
{"formula": "La2IrZn", "space_group": "Amm2", "property": "Bader charges", "method": {"name": "r²SCAN, with Bader's analysis of the density", "program": "our DFT code", "known_error": "In our tests on over 100 crystals, our DFT code's and VASP's mean charges of an element differed by 0.01 e in the median, and by about 0.3 e at most, in perchlorates, where our DFT code's match a calculation with all the electrons."}, "notes": ["A Bader charge is not an oxidation state: in a salt it's usually smaller, and in an alloy it also counts how the atoms share the space.", "Our own script averages the atoms' charges, and gives any maximum of the density on a bond between two like atoms of a non-metal or metalloid to those atoms.", "Electrons between the atoms, as in an electride, count as an atom's unless the density has a maximum there.", "The values leave out spin–orbit coupling."], "structure": {"cell": {"a": 4.519, "b": 4.103, "c": 11.123}, "sites": [["La", "2a", 0, 0, 0], ["La", "2b", 0.5, 0, 0.2716], ["Ir", "2a", 0, 0, 0.6951], ["Zn", "2b", 0.5, 0, 0.5672]], "relaxed_in": "r²SCAN", "starting_structure": "a calculated one from the Alexandria database"}, "values": {"mean_charges_e": {"La": 1.28, "Ir": -1.85, "Zn": -0.71}, "mean_basin_volumes_Å3": {"La": 24.8, "Ir": 31.1, "Zn": 22.4}}, "ground_state": {"method": "r²SCAN", "program": "our DFT code", "energy_above_hull_meV_per_atom": 52, "magnetic_order": "none"}, "notes_on_the_results": {"notes": ["The remaining notes are on the crystal's structure and ground state.", "Another structure of this formula, one from Alexandria in space group P2_1/m, lies 37 meV per atom below the crystal."]}, "run_times": {"this_property": ["Our DFT code, r²SCAN single point with Bader charges (4 atoms, 2,112 k-points): 54 s on 4 vCPUs (Intel Xeon)."]}}